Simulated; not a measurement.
{"series": "Steps on Ru(0001)", "what_changes": "the step's direction", "about": "These values are gathered from the members' own records, and the series may have further members that aren't given here. A pair of members is compared in the methods that have both. The methods disagree on it if two put it in opposite orders, each by more than any stated margin, and it's otherwise too close to tell if one is within that margin. Signs are counted likewise. A percentage is null where the mean size is within the margin. Agreement between methods doesn't show that they're right.", "quantities": [{"quantity": "the step's energy with the widest terraces calculated, in meV/Å", "methods_and_checks": ["Single points in VASP on PBEsol's structures, each stretched to the method's own bulk lattice, at 0 K and with no reconstruction. The slabs are about 18 Å thick, with 0.3 eV of smearing. The method missed our check against eight measured ratios of step energies, with a median error of 14% in r²SCAN+rVV10."], "members": [{"member": "the close-packed steps (A and B in turn)", "note": "Of the (0 1 -1 12) face: A numerical check moves PBEsol's 617 meV by 69 meV, so the values may be off by about as much. Of the (11-26) face: In r²SCAN+rVV10, spin lowers the thinner slab by 5 meV for each period of step, so that method's values, which are without spin, aren't of its lowest state. The other methods weren't tried with spin. Of the (11-28) face: In r²SCAN+rVV10, spin lowers the thinner slab by 6 meV for each period of step, so that method's values, which are without spin, aren't of its lowest state. The other methods weren't tried with spin.", "r²SCAN+rVV10": 229.5, "PBEsol": 229.8, "RPBE": 187.4, "LDA": 241.0}, {"member": "the open step along [1-100]", "note": "Of the (0 1 -1 12) face: A numerical check moves PBEsol's 617 meV by 69 meV, so the values may be off by about as much. Of the (11-26) face: In r²SCAN+rVV10, spin lowers the thinner slab by 5 meV for each period of step, so that method's values, which are without spin, aren't of its lowest state. The other methods weren't tried with spin. Of the (11-28) face: In r²SCAN+rVV10, spin lowers the thinner slab by 6 meV for each period of step, so that method's values, which are without spin, aren't of its lowest state. The other methods weren't tried with spin.", "r²SCAN+rVV10": 259.5, "PBEsol": 262.3, "RPBE": 213.8, "LDA": 274.0}], "agreement": {"margin": 3.0, "all methods": {"on_each_member's_sign": {"agree": 2, "disagree": 0}, "on_each_pair's_order": {"agree": 1, "disagree": 0}}, "PBEsol against r²SCAN+rVV10": {"on_each_member's_sign": {"agree": 2, "disagree": 0}, "on_each_pair's_order": {"agree": 1, "disagree": 0}, "mean_difference": 1.55, "mean_absolute_difference_as_percent_of_the_mean_size": 0.6, "mean_absolute_difference_in_changes_between_members_as_percent_of_their_mean_size": 8.3}, "RPBE against r²SCAN+rVV10": {"on_each_member's_sign": {"agree": 2, "disagree": 0}, "on_each_pair's_order": {"agree": 1, "disagree": 0}, "mean_difference": -43.9, "mean_absolute_difference_as_percent_of_the_mean_size": 18.0, "mean_absolute_difference_in_changes_between_members_as_percent_of_their_mean_size": 12.0}, "LDA against r²SCAN+rVV10": {"on_each_member's_sign": {"agree": 2, "disagree": 0}, "on_each_pair's_order": {"agree": 1, "disagree": 0}, "mean_difference": 13.0, "mean_absolute_difference_as_percent_of_the_mean_size": 5.3, "mean_absolute_difference_in_changes_between_members_as_percent_of_their_mean_size": 10.0}}}]}